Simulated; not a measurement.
{"material": "Ni₃Sn₂ with Au on 1 of 12 Ni sites and Bi on 3 of 8 Sn sites", "family": "alloyed compounds of solder joints and wire bonds", "design": {"compound": "Ni3Sn2", "pad_additive": "Au", "pad_percent": 10, "solder_additive": "Bi", "solder_percent": 40}, "formula": "Ni11AuSn5Bi3", "started_from": "a structure of the plain compound from a list of calculated crystals, which a learned potential may have relaxed", "space_group_of_that_start": "Pnma", "method": "r²SCAN, at 0 K, with the cell and atoms relaxed and without spin–orbit coupling", "check_against_measurements": {"summary": "For plain compounds the change of volume passed its check against diffraction, where differences between two missed by 1.6 percentage points (root mean square, 106 crystals), or 2.1 for those of Fe and Co (19). So did an additive's effect on it in alloys without Fe or Co, missing by 0.8 in 10 series. The heat was compared with calorimetry on 52 crystals, and on 11 additions, whose effects it missed by 3.7 kJ for each mole of atoms, against a bar of 2.5, and the energy above rivals is unchecked.", "properties": {"change of volume": {"bar": "missed, with an error in an additive's effect of 1.01 percentage points in alloys with Fe or Co, the only ones that missed, against a bar of 1 and 1.7 for predicting no change", "least_change_taken_as_resolved": "2.2 percentage points"}, "heat of reaction": {"bar": "missed, with an error in a change of 11 kJ for each mole of atoms, against a bar of 8 and 27 for predicting no change", "least_change_taken_as_resolved": "11.1 kJ/mol of atoms"}}}, "warnings": "The compound is in the lowest of the ordered structures that were tried, which isn't always the one that is known, and it may form only when hot or under pressure. Most measured compounds of Cu, Ni, Fe and Co give out more heat than is calculated, so a positive heat needn't mean that one doesn't form. The rivals are the elements and a list of binary compounds, calculated in the same way, with no solid solutions or ternary compounds. Phonons aren't tested.", "volume_change_on_forming_from_the_solid_elements_percent": -16.04, "heat_of_formation_kJ_per_mole_of_atoms": -7.89, "energy_above_its_rivals_kJ_per_mole_of_atoms": 8.14, "rivals_lowest_mixture_by_shares_of_the_atoms": {"Ni": 0.175, "Au": 0.05, "Bi": 0.15, "Ni3Sn2": 0.625}, "largest_move_of_an_atom_on_relaxing_angstrom": 0.17, "largest_strain_of_the_cells_shape_percent": 0.5, "passes_the_test_of_stability": false, "test_of_stability": "On relaxing, no atom moves by over 0.6 Å and the cell's shape strains by at most 12%. The crystal also lies at most 5 kJ for each mole of atoms above its rivals, or, if the compound without additives already lies above its own rivals, at most 5 kJ more than that.", "volume_cubic_angstrom_per_atom": 16.02, "density_g_per_cm3": 10.692, "structure_before_relaxing": {"cell_angstrom": [[5.302, 0.0, 0.0], [0.0, 7.2861, 0.0], [0.0, 0.0, 8.3325]], "symbols": ["Ni", "Ni", "Au", "Ni", "Ni", "Ni", "Ni", "Ni", "Ni", "Ni", "Ni", "Ni", "Sn", "Bi", "Sn", "Sn", "Bi", "Sn", "Sn", "Bi"], "fractional_positions": [[0.25, 0.59195, 0.12693], [0.75, 0.40805, 0.87307], [0.0042, 0.26385, 0.12473], [0.5042, 0.73615, 0.87527], [0.9958, 0.23615, 0.62473], [0.5042, 0.23615, 0.62473], [0.9958, 0.73615, 0.87527], [0.4958, 0.26385, 0.12473], [0.0042, 0.76385, 0.37527], [0.25, 0.09195, 0.37307], [0.4958, 0.76385, 0.37527], [0.75, 0.90805, 0.62693], [0.25, 0.93929, 0.09657], [0.25, 0.40361, 0.8592], [0.75, 0.59639, 0.1408], [0.75, 0.09639, 0.3592], [0.25, 0.90361, 0.6408], [0.25, 0.43929, 0.40343], [0.75, 0.06071, 0.90343], [0.75, 0.56071, 0.59657]]}, "structure_after_relaxing": {"cell_angstrom": [[5.307, 0.0135, 0.0025], [0.0187, 7.2449, -0.0083], [0.0041, -0.0097, 8.3334]], "symbols": ["Ni", "Ni", "Au", "Ni", "Ni", "Ni", "Ni", "Ni", "Ni", "Ni", "Ni", "Ni", "Sn", "Bi", "Sn", "Sn", "Bi", "Sn", "Sn", "Bi"], "fractional_positions": [[0.25431, 0.59037, 0.13304], [0.75587, 0.4135, 0.8731], [-0.01313, 0.27133, 0.1385], [0.50828, 0.7409, 0.88249], [0.99666, 0.22663, 0.61977], [0.50719, 0.22855, 0.61996], [0.99264, 0.75196, 0.89072], [0.48987, 0.25531, 0.11994], [0.00752, 0.76598, 0.36652], [0.24707, 0.09128, 0.37026], [0.49133, 0.7628, 0.37001], [0.74942, 0.89863, 0.6327], [0.26138, 0.93193, 0.10049], [0.2589, 0.41765, 0.85182], [0.74531, 0.61923, 0.13544], [0.73707, 0.07835, 0.37014], [0.24865, 0.90298, 0.63999], [0.26597, 0.43699, 0.40392], [0.7354, 0.06355, 0.89594], [0.76028, 0.55206, 0.58526]]}, "additives_sites": "One ordered arrangement, the lowest that the learned potential PET-MAD found on relaxing candidates. It also gave the starting volume.", "run_times": ["search of arrangements with the learned potential PET-MAD (20 atoms): 56 s on 16 vCPUs (AMD EPYC).", "r²SCAN relaxation of the cell, 2 runs (20 atoms): 1,107 to 1,938 s each on 16 vCPUs (AMD EPYC, Intel Xeon).", "r²SCAN bands in the DFT code (20 atoms): 297 s on 16 vCPUs (AMD EPYC)."]}